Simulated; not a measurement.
{"formula": "Y3InO", "space_group": "P-1", "property": "orbital make-up of the electronic states", "method": {"name": "r²SCAN+rVV10, with Löwdin's projections of the states", "program": "our DFT code", "known_error": "In our tests on 61 crystals, our DFT code and VASP agreed within 0.05 eV on a centre and 1 point on a share nine times in ten, but another choice of orbitals often changes a share by 10 to 60% of itself, and typically moves a centre by 0.1 eV, or by 0.3 for an early metal's d and 0.7 for a metal's p."}, "notes": ["Our DFT code projects the states on free atoms' orbitals, made orthogonal by Löwdin's method, and our own script averages over energy, so counts and shares are approximate."], "caution": "The crystal's structure or ground state is in some doubt; see the notes after the results.", "values": {"filled_shells": null, "shares_at_the_fermi_level_percent": null}, "structure": {"cell": {"a": 6.416, "b": 6.688, "c": 6.807, "alpha": 92.07, "beta": 116.9, "gamma": 98.52}, "sites": [["Y", "2i", 0.0221, 0.2085, 0.357], ["Y", "2i", 0.1675, 0.3684, 0.9196], ["Y", "2i", 0.4237, 0.8893, 0.2171], ["In", "2i", 0.3978, 0.6221, 0.6065], ["O", "2i", 0.1073, 0.6852, 0.9685]], "relaxed_in": "r²SCAN+rVV10", "starting_structure": "a calculated one from the Alexandria database"}, "ground_state": {"method": "r²SCAN+rVV10", "program": "our DFT code", "energy_above_hull_meV_per_atom": 73, "magnetic_order": "ferromagnetic", "kind_of_order_is_decided_in_this_method": false}, "notes_on_the_results": {"notes": ["A run for this analysis departs from the ground state's: a moment differs by 0.32 μB. So one of the two isn't converged, or they are in different states. For that reason its figures, which follow, don't count as the crystal's values. Filled states per atom, of the shells that this analysis covers, with their centre, and in brackets their mean energies around the 10% and the 90% mark: Y 4d, 1.7 electrons at −2.00 eV (−6.06 to −0.22); In 5s, 1.2 electrons at −5.76 eV (−6.97 to −3.55); In 5p, 2.6 electrons at −1.77 eV (−4.00 to −0.62); O 2p, 4.8 electrons at −5.92 eV (−6.38 to −5.14). Energies are from the Fermi level, and states are counted down to −12 eV, or −17 for In 5s. A shell may have gaps between its marks, and a little weight in a distant band can pull either one far out. The d shell of Y is wide enough to take in part of its neighbours' states, so its count can be too high.", "A run for this analysis departs from the ground state's: a moment differs by 0.32 μB. So one of the two isn't converged, or they are in different states. For that reason its figures, which follow, don't count as the crystal's values. States at the Fermi level, per eV and per atom of each element: Y 4d 0.643, In 5s 0.011, In 5p 0.178 and O 2p 0.044. So the states there are 81% Y 4d, 7% In 5p, 2% O 2p and 9% in other orbitals. The d shell of Y is wide enough to take in part of its neighbours' states, so its share can be too high. All the states, of both spins, per eV and atom: 0.476 at the Fermi level. Below it they average 0.610 over 0.3 eV and 0.644 over 1.5 eV, and above it 0.660 and 0.727. Within 1.5 eV of the Fermi level, and averaged over about 0.1 eV, that density is highest (0.82) at +1.25 eV. It is lowest (0.48) at the Fermi level.", "The remaining notes are on the crystal's structure and ground state.", "The crystal lies 73 meV per atom above another structure of this formula, one built by analogy with a form of Pr₃InO, in space group Pm-3m.", "The magnetic order is undecided, since the lowest states are too close to rank with confidence. DFT often gives a metal weak moments that the real one lacks, so this one's may not be real."]}, "run_times": {"this_property": ["Our DFT code, r²SCAN+rVV10 single point with density of states, 2 runs (10 atoms, 1,320-point k-mesh for the density of states, spin-polarised): 2.6 min (252 k-points) and 10 min (720 k-points) on 16 vCPUs."]}}